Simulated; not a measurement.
{"formula": "MgTiO3", "space_group": "R-3", "property": "point defect", "of": {"defect": "Li on Mg's site"}, "method": {"name": "DD-RSH-CAM supercell at one k-point, with the atoms held where r²SCAN left them after a search in PBEsol, and corrected for its size", "program": "VASP 6.6.1, with our DFT code for the band gap and the permittivities, and pydefect 0.10.1 for the correction", "known_error": "Four deep acceptors' levels were 0.4 to 1.2 eV deeper than measured."}, "notes": ["Charges from +3 to −1 were calculated, in a supercell of 80 atoms whose images lie 10.1 Å apart. There, at one mean-value k-point, away from Γ, VASP relaxed twelve defect structures with PBEsol, and then, with r²SCAN, the best at each charge that the defect held. A relaxation stops, often at its first step in the second functional, once it is predicted to gain under 4 meV more in the first or 8 meV in the second, and that gain is counted. One that runs out of steps may have up to 50 meV left. The size correction (after Kumagai and Oba) uses a static permittivity of 12 to 21 by axis.", "VASP then ran DD-RSH-CAM on three of the defect's structures and on the perfect cell, with the atoms held. Those are the states that were stable in r²SCAN or might become so, and the hybrid hasn't tested any other charge. The valence-band top is the perfect cell's highest level, moved by r²SCAN's step from its k-point to the true top, and the gap of 6.8 eV is DD-RSH-CAM's by our DFT code. DD-RSH-CAM's share of exact exchange falls from 100% at short range to 23% at long range, which is the inverse of the crystal's electronic permittivity, and is half way between at 0.3 Å. Where a band edge is made of d levels whose shell isn't full, DD-RSH-CAM's gap can be far too wide: by 1 to 3 eV in the monoxides from MnO to NiO (Liu et al., 2020, J. Phys.: Condens. Matter 32, 015502). In our tests it is 0.7 eV too wide in TiO₂, whose shell is empty, and in LiCoO₂, whose cobalt has no moment, it is 6.5 eV where HSE06 gives 4.2.", "This Li has no valence electron left to give once the defect's charge is −1, so at +1 the further holes are on the host's atoms, some of which may have formed a new bond. Only the nearest neighbours are listed, so longer bonds may be left out.", "The remaining notes are on the crystal's structure and ground state.", "In a wide-gap oxide of Ti, V, Nb, Ta, Mo or W, the gap in r²SCAN is typically 0 to 15% below the measured edge of absorption, by our tests."], "caution": "Some of these results are doubtful; see the notes after them.", "structure": {"cell": {"a": 5.054, "c": 13.879}, "sites": [["Mg", "6c", 0, 0, 0.1454], ["Ti", "6c", 0, 0, 0.356], ["O", "18f", 0.0177, 0.3717, 0.92]], "relaxed_in": "r²SCAN", "starting_structure": "a measured one from the Crystallography Open Database"}, "values": {"host_band_gap_eV": 6.77, "stable_charges": [1, 0, -1], "transition_levels": [{"charges": "+1/0", "above_valence_band_eV": 1.63, "below_conduction_band_eV": 5.15}, {"charges": "0/-1", "above_valence_band_eV": 1.95, "below_conduction_band_eV": 4.82}]}, "ground_state": {"method": "r²SCAN", "program": "our DFT code", "energy_above_hull_meV_per_atom": 0, "magnetic_order": "none"}, "notes_on_the_results": {"notes": ["As the Fermi level rises through the gap, the defect's charge goes from +1 to 0, then −1. (+1/0) lies 1.63 eV above the valence-band top and 5.15 eV below the conduction-band bottom. (0/−1) lies 1.95 eV above the valence-band top and 4.82 eV below the conduction-band bottom.", "Counting from the valence-band top, the study from r²SCAN's energies, in HSE06's gap of 5.3 eV, has (+1/0) unsettled at 0.55 eV; (0/−1) at 0.98 eV. That puts (0/−1) 4.33 eV below HSE06's conduction-band bottom. That study's energy at a charge of 0 isn't plain r²SCAN's, whose self-interaction tends to spread a carrier. The trapped hole's energy is taken from its orbital, as calculated in the same structure without that carrier.", "At a charge of −1, it has 6 O at 2.06 to 2.24 Å, where Mg had 6 O at 2.05 to 2.15 Å. At a charge of 0, with one unpaired electron and 76% of the atoms' spin on one O, it has 5 O at 1.92 to 2.32 Å, where Mg had 6 O at 2.05 to 2.15 Å. At a charge of +1, it has 6 O at 2.01 to 2.26 Å, where Mg had 6 O at 2.05 to 2.15 Å, and one O atom has moved 0.7 Å off its site.", "At a charge of +1, DD-RSH-CAM leaves a force of 1.5 eV/Å, net of any in the perfect cell, on an atom, so that state might gain up to some tenths of an eV by relaxing. With self-interaction taken out, the study in r²SCAN traps a hole 0.98 eV from the valence-band top, at a charge of 0. Methods can differ by half an eV or more on such a carrier, even on one structure.", "In the study in r²SCAN, the last hole at a charge of +1 is bound hardly more deeply, if at all, than one that traps itself in the perfect crystal, which gains 0.70 eV with its self-interaction avoided. So it may belong or pass to the host, and that charge may not be stable."]}, "run_times": {"this_property": ["Our DFT code, r²SCAN DFPT permittivity and Born charges with their ground state (10 atoms, 98 k-points, 98-point k-mesh for the density and further k-points of its own for the field's response): 3 s on 16 vCPUs (AMD EPYC).", "Our DFT code, RPA@r²SCAN dielectric matrix at one q-point with its ground state (10 atoms, 9 k-points, 918 empty bands, 150 eV screening cutoff): 6 s on 16 vCPUs (AMD EPYC).", "Our DFT code, DD-RSH-CAM single point (10 atoms, 4×4×4 k-mesh): 8 s on 16 vCPUs (AMD EPYC).", "Our DFT code, DD-RSH-CAM's screened stand-in single point with band energies (10 atoms, 4×4×4 k-mesh, bands at 4 k-points): 24 s on 16 vCPUs (Intel Xeon).", "Our DFT code, r²SCAN single point (10 atoms, 98 k-points): 4 s on 4 vCPUs (AMD EPYC).", "Our DFT code, HSE06 single point with band energies (10 atoms, 4×4×4 k-mesh, bands at 4 k-points): 26 s on 16 vCPUs (AMD EPYC).", "Our DFT code, r²SCAN single point with band energies (10 atoms, 6×6×6 k-mesh, bands at 4 k-points): 7 s on 4 vCPUs (AMD EPYC).", "Our DFT code, r²SCAN DFPT Γ-point phonons, permittivity and Born charges with their ground state (10 atoms, 98 k-points, 98-point k-mesh for the density and further k-points of its own for the field's response): 7 s on 16 vCPUs (AMD EPYC).", "pydefect, finite-size charge corrections, 22 runs: 1 to 3 s each on 4 vCPUs, summing to 49 s.", "Its runs, timed or not, include those on the perfect crystal, and the semilocal search for the defect's structures."]}}